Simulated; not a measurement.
{"reaction": "Sc(mmp)3 → Sc(mmp)2 + mmp", "what": "Loss of mmp from tris(1-methoxy-2-methyl-2-propoxo)scandium as a radical, in the gas", "ligands": {"mmp": "1-methoxy-2-methyl-2-propoxo"}, "about": "Each species is calculated as one uncharged molecule in vacuum, in its lowest form found, whatever its form in a real solid, liquid or vapour. Molecules are chosen to fill series, and some have never been made.", "series": ["Loss of mmp from M(mmp)3 as a radical, in the gas", "Loss of X from ScX3 as a radical, in the gas"], "method": {"program": "The DFT code, in Gaussian basis sets, with all electrons and scalar relativity (X2C).", "structures": "Shapes, conformers and spins were searched with the learned potential OrbMol-v2. The lowest few of each spin were then relaxed in PBE0-D3(BJ), which also gave the harmonic vibrations. That used x2c-TZVPPall on C and H, and the energies' basis on other atoms.", "energies": "Single points on those structures, each with a search for lower electronic states, in x2c-TZVPPall (quadruple zeta from K on) with added diffuse functions, and with no counterpoise correction. Open shells are unrestricted, and so is a singlet where that lowers it. Each species has the spin that is lowest in ωB97M-V, which is the main method. ωB97M(2) is a double hybrid. Its second-order term can fail badly for a partly filled d shell, above all in the first row.", "thermal_terms": "An ideal gas at 1 bar, of rigid rotors with PBE0-D3(BJ)'s unscaled harmonic vibrations. The entropy of modes under about 100 cm⁻¹ is damped by Grimme's formula. Only one conformer counts, so entropies and free energies of floppy molecules are rough. All the methods share these terms, and the spin–orbit shift.", "charges_and_bond_orders": "Intrinsic charges and spin populations come from the DFT code's own form of intrinsic atomic orbitals, and bond orders are Wiberg–Mayer indices in similar orbitals.", "spin_orbit_coupling": "Only degenerate radicals' first-order lowering is counted, from their PBE0 orbitals, or for a free atom from the DFT code's built-in PBE atom."}, "check_against_measurements": "This reaction counts as unchecked, as the check had too few cases like it. On 30 measured transition metals' bond enthalpies (nearly all to F, Cl or methyl, and none of them to Zr or Hf), ωB97M-V is off by a mean of 18 kJ/mol (4.8%), and passes the marks that were set beforehand.", "check_of_the_search": "Of 139 random reactions that were searched again, with 2.5 times the effort and other random starts, 0 of 263 species and 2 of 32 saddles came out over 4 kJ/mol lower. The largest fall in a barrier was 41 kJ/mol (13%). The reaction enthalpies moved by a mean of 0.1 kJ/mol (0.04%). That leaves out 1 whose repeat hadn't ended.", "products_less_reactants": {"enthalpy_at_298_K_kJ_per_mol": {"ωB97M-V": 554.6, "PBE0-D3(BJ)": 516.8, "r²SCAN-D4": 511.6, "ωB97M(2)": 556.4}, "agreement": "The 4 values agree on its sign. They span 45 kJ/mol, or 8% of ωB97M-V's.", "its_parts_kJ_per_mol": {"ωB97M-V electronic energy": 564.5, "spin–orbit shift": 0.0, "PBE0-D3(BJ) zero-point energy": -11.5, "heating to 298 K": 1.6}, "PBE0-D3(BJ)_entropy_at_298_K_J_per_mol_K": 230, "ωB97M-V_Gibbs_energy_at_1_bar_kJ_per_mol": {"298 K": 486, "500 K": 438, "700 K": 391}, "D3(BJ)_dispersion's_part_of_PBE0's_value_kJ_per_mol": 34.8}, "the_broken_bond_in_PBE0-D3(BJ)": {"ligand": "mmp", "binds": "by 2 of its 2 possible donor atoms", "distances_Å": {"Sc–O": [1.969, 2.392]}, "sum_of_those_bonds'_orders": 0.87, "ligand's_intrinsic_charge_e": -0.48, "ligand's_Bader_charge_e": -0.72, "electronic_energy_to_part_the_unrelaxed_fragments_kJ_per_mol": 567, "their_relaxation_afterwards_kJ_per_mol": {"the rest": -16, "the ligand": -25}}, "ceilings_on_the_rate": {"method": "A rough ceiling, as no path was searched: the equilibrium constant, times the rate at which the two products would rejoin if every collision of hard spheres 5 Å across did so, and at most kT/h. A barrier to rejoining, a change of spin or the need to line up makes the real rate lower, perhaps by powers of ten. It's the forward rate alone, in the high-pressure limit, so a small molecule at a reactor's pressure can be far slower, and a surface far faster. The rates aren't checked against measurements, and an error of 10 kJ/mol changes one 8-fold at 300 °C. The methods share their entropies, whose error can be tenfold too, and isn't in the spread.", "200 °C": {"log10_of_the_rate_per_s": {"ωB97M-V": -39.4, "PBE0-D3(BJ)": -35.3, "r²SCAN-D4": -34.7, "ωB97M(2)": -39.6}, "spread_across_methods_in_powers_of_ten": 4.9, "in_ωB97M-V": {"set_by": "the products' parting", "ΔH_kJ_per_mol": 553, "log10_of_the_prefactor_of_exp(−ΔH/RT)_per_s": 21.6}}, "300 °C": {"log10_of_the_rate_per_s": {"ωB97M-V": -28.8, "PBE0-D3(BJ)": -25.3, "r²SCAN-D4": -24.8, "ωB97M(2)": -28.9}, "spread_across_methods_in_powers_of_ten": 4.1, "in_ωB97M-V": {"set_by": "the products' parting", "ΔH_kJ_per_mol": 552, "log10_of_the_prefactor_of_exp(−ΔH/RT)_per_s": 21.5}}, "400 °C": {"log10_of_the_rate_per_s": {"ωB97M-V": -21.3, "PBE0-D3(BJ)": -18.3, "r²SCAN-D4": -17.9, "ωB97M(2)": -21.4}, "spread_across_methods_in_powers_of_ten": 3.5, "in_ωB97M-V": {"set_by": "the products' parting", "ΔH_kJ_per_mol": 551, "log10_of_the_prefactor_of_exp(−ΔH/RT)_per_s": 21.5}}}, "species": [{"species": "Sc(mmp)3", "name": "tris(1-methoxy-2-methyl-2-propoxo)scandium", "formula": "C15H33O6Sc", "spin": "singlet", "starts_relaxed": {"by the learned potential": 32, "by DFT, until clearly higher": 3}, "in_PBE0-D3(BJ)": {"bonds_to_the_centre": [{"ligand": "mmp", "count": 1, "binds": "by 2 of its 2 possible donor atoms", "distances_Å": {"Sc–O": [1.985, 2.243]}, "sum_of_those_bonds'_orders": 0.91, "ligand's_intrinsic_charge_e": -0.46}, {"ligand": "mmp", "count": 1, "binds": "by 2 of its 2 possible donor atoms", "distances_Å": {"Sc–O": [1.969, 2.392]}, "sum_of_those_bonds'_orders": 0.87, "ligand's_intrinsic_charge_e": -0.48}, {"ligand": "mmp", "count": 1, "binds": "by 2 of its 2 possible donor atoms", "distances_Å": {"Sc–O": [1.963, 2.288]}, "sum_of_those_bonds'_orders": 0.95, "ligand's_intrinsic_charge_e": -0.44}], "angles_degrees": {"O–Sc–O": [72, 75, 82, 86, 91, 97, 107, 109, 119, 140, 155]}, "centre's_charge_e": {"intrinsic": 1.38, "Bader": 2.13}, "dipole_moment_D": 2.42, "highest_filled_level_eV": -6.35, "orbital_gap_eV": 6.05, "zero_point_energy_kJ_per_mol": 1254.5, "entropy_at_298_K_J_per_mol_K": 750, "strongest_harmonic_infrared_bands_[cm⁻¹,km/mol]": [[615, 312], [1012, 353], [1143, 334], [1212, 310], [3121, 173]], "atoms_Å": "Sc 0.000 0.000 0.000; O 0.770 -0.203 -1.818; C -0.006 -0.166 -2.969; C 0.392 -1.290 -3.917; C 0.155 1.188 -3.658; C -1.468 -0.373 -2.558; O -1.688 0.444 -1.410; C -3.009 0.379 -0.903; H -0.241 -1.320 -4.808; H 0.323 -2.250 -3.403; H 1.426 -1.146 -4.236; H -0.185 1.989 -2.998; H 1.209 1.354 -3.884; H -0.412 1.243 -4.591; H -2.172 -0.085 -3.346; H -1.640 -1.418 -2.277; H -3.036 1.015 -0.020; H -3.254 -0.648 -0.621; H -3.713 0.747 -1.655; O -0.602 1.406 1.239; C 0.174 2.404 1.804; C 0.840 1.887 3.080; C -0.675 3.630 2.119; C 1.237 2.797 0.779; O 1.765 1.599 0.223; C 2.721 1.846 -0.787; H 1.430 2.662 3.577; H 0.068 1.541 3.768; H 1.493 1.042 2.853; H -0.076 4.456 2.512; H -1.427 3.365 2.863; H -1.191 3.966 1.218; H 2.050 3.386 1.220; H 0.776 3.380 -0.029; H 2.309 2.514 -1.549; H 3.619 2.301 -0.354; H 2.955 0.896 -1.259; O -0.997 -1.630 0.451; C -0.513 -2.598 1.317; C -1.120 -3.956 0.988; C -0.824 -2.216 2.764; C 0.998 -2.678 1.105; O 1.499 -1.339 1.093; C 2.905 -1.285 0.966; H -0.935 -4.203 -0.059; H -2.199 -3.912 1.142; H -0.714 -4.752 1.617; H -0.477 -2.975 3.470; H -0.359 -1.261 3.016; H -1.902 -2.101 2.876; H 1.217 -3.139 0.135; H 1.507 -3.239 1.897; H 3.200 -0.242 1.050; H 3.219 -1.682 -0.004; H 3.376 -1.862 1.766"}}, {"species": "Sc(mmp)2", "name": "bis(1-methoxy-2-methyl-2-propoxo)scandium", "formula": "C10H22O4Sc", "spin": "doublet", "⟨S²⟩_in_ωB97M-V": 0.751, "starts_relaxed": {"by the learned potential": 32, "by DFT, until clearly higher": 3}, "in_PBE0-D3(BJ)": {"bonds_to_the_centre": [{"ligand": "mmp", "count": 2, "binds": "by 2 of its 2 possible donor atoms", "distances_Å": {"Sc–O": [1.951, 2.212]}, "sum_of_those_bonds'_orders": 0.99, "ligand's_intrinsic_charge_e": -0.44}], "angles_degrees": {"O–Sc–O": [76, 99, 138, 165]}, "centre's_charge_e": {"intrinsic": 0.89, "Bader": 1.47}, "centre's_intrinsic_spin_population": 0.95, "dipole_moment_D": 1.1, "highest_filled_level_eV": -2.97, "orbital_gap_eV": 2.55, "zero_point_energy_kJ_per_mol": 834.4, "entropy_at_298_K_J_per_mol_K": 597, "strongest_harmonic_infrared_bands_[cm⁻¹,km/mol]": [[620, 186], [1004, 278], [1138, 209], [1210, 219], [1248, 172]], "atoms_Å": "Sc 0.000 0.000 0.000; O 0.936 1.565 -0.694; C 2.180 1.969 -0.222; C 2.002 2.912 0.967; C 2.973 2.654 -1.327; C 2.941 0.712 0.218; O 2.008 -0.118 0.919; C 2.588 -1.210 1.608; H 2.959 3.290 1.334; H 1.387 3.759 0.659; H 1.490 2.402 1.785; H 2.455 3.564 -1.631; H 3.980 2.924 -0.999; H 3.046 1.997 -2.195; H 3.309 0.159 -0.653; H 3.779 0.942 0.884; H 1.778 -1.754 2.090; H 3.113 -1.870 0.913; H 3.285 -0.842 2.366; O -1.063 -0.473 1.566; C -2.397 -0.108 1.709; C -2.490 1.266 2.370; C -3.149 -1.143 2.534; C -3.017 -0.056 0.307; O -2.063 0.579 -0.550; C -2.556 0.932 -1.829; H -1.971 1.235 3.329; H -3.526 1.566 2.544; H -2.007 2.023 1.748; H -3.030 -2.132 2.088; H -4.215 -0.912 2.606; H -2.734 -1.172 3.542; H -3.203 -1.068 -0.070; H -3.950 0.517 0.283; H -3.379 1.644 -1.725; H -2.900 0.045 -2.368; H -1.737 1.397 -2.374"}}, {"species": "mmp", "name": "1-methoxy-2-methyl-2-propoxyl radical", "formula": "C5H11O2", "smiles": "COCC(C)(C)[O]", "spin": "doublet", "⟨S²⟩_in_ωB97M-V": 0.755}], "run_times": ["search over shapes, conformers and spins, with the learned potential OrbMol-v2, 3 runs (18 to 55 atoms): 52 to 391 s each on 4 vCPUs (AMD EPYC, Intel Xeon).", "PBE0-D3(BJ) relaxations and vibrations, in the DFT code (55 atoms): 2,400 s on 32 vCPUs (Intel Xeon).", "single points in four functionals, with PBE0's charges and bond orders, in the DFT code (55 atoms): 441 s on 32 vCPUs (AMD EPYC).", "PBE0-D3(BJ) relaxations and vibrations, in the DFT code (37 atoms): 2,653 s on 16 vCPUs (AMD EPYC).", "single points in four functionals, with PBE0's charges and bond orders, in the DFT code (37 atoms): 827 s on 16 vCPUs (AMD EPYC).", "PBE0-D3(BJ) relaxations and vibrations, in the DFT code (18 atoms): 111 s on 8 vCPUs (AMD EPYC).", "single points in four functionals, with PBE0's charges and bond orders, in the DFT code (18 atoms): 78 s on 8 vCPUs (AMD EPYC).", "PBE0-D3(BJ) single points of the two unrelaxed fragments, in the DFT code (37 atoms): 50 s on 16 vCPUs (AMD EPYC)."]}